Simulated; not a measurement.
{"formula": "YNi4ZnSn2", "space_group": "R-3m", "property": "orbital make-up of the electronic states", "method": {"name": "r²SCAN, with Löwdin's projections of the states", "program": "our DFT code", "known_error": "In our tests on 61 crystals, our DFT code and VASP agreed within 0.05 eV on a centre and 1 point on a share nine times in ten, but another choice of orbitals often changes a share by 10 to 60% of itself, and typically moves a centre by 0.1 eV, or by 0.3 for an early metal's d and 0.7 for a metal's p."}, "notes": ["Our DFT code projects the states on free atoms' orbitals, made orthogonal by Löwdin's method, and our own script averages over energy, so counts and shares are approximate.", "A shell's centre is the mean energy of the middle 80% of its filled states, over all its element's atoms, and its marks are the means around their 10% and 90% points. Its count includes its share of the bonds, so a formally empty shell has one too.", "In our tests against measurement (in arXiv:1505.05245 and arXiv:2007.11150), r²SCAN put the d states of Zn and Cd 1.6 to 3.2 eV too high.", "Energies are from the Fermi level, and states are counted down to −12 eV, or −17 for Y 4d, Zn 3d, Sn 5s and Sn 5p. A shell may have gaps between its marks, so its centre is a mean and needn't be a level. Weight in a distant band can pull a mark far out, and the centre too.", "Densities of states are of both spins, and are converged to about 5%, except beside narrow peaks and in dips. Those at the Fermi level are averaged over about 0.1 eV, so beside a steep edge they take in its tail.", "The rest of the states lies in shells that aren't named, such as most elements' outer s, or in no orbital, as between the atoms. Most metals' empty p shells aren't projected on, so their neighbours' counts and shares take in part of that weight.", "The d shell of Y is wide enough to take in part of the neighbours' states, so its weight in the filled states and at the Fermi level can be too high.", "These states are calculated without spin–orbit coupling, which would split Sn 5p."], "values": {"filled_shells": {"Y 4d": {"electrons_per_atom": 2.2, "centre_eV": -2.15, "lower_mark_eV": -6.3, "upper_mark_eV": -0.4}, "Ni 3d": {"electrons_per_atom": 9.0, "centre_eV": -1.84, "lower_mark_eV": -3.2, "upper_mark_eV": -1.0}, "Zn 3d": {"electrons_per_atom": 10.0, "centre_eV": -7.54, "lower_mark_eV": -7.7, "upper_mark_eV": -7.0}, "Sn 5s": {"electrons_per_atom": 1.4, "centre_eV": -8.43, "lower_mark_eV": -10.1, "upper_mark_eV": -4.5}, "Sn 5p": {"electrons_per_atom": 3.2, "centre_eV": -3.74, "lower_mark_eV": -6.4, "upper_mark_eV": -1.0}}, "states_at_the_fermi_level_per_eV_per_atom": 0.55, "mean_states_per_eV_per_atom_in_ranges_from_the_fermi_level": {"−1.5 to 0 eV": 1.18, "−0.3 to 0 eV": 0.52, "0 to 0.3 eV": 0.55, "0 to 1.5 eV": 0.41}, "shares_at_the_fermi_level_percent": {"Ni 3d": 56, "Sn 5p": 18, "Y 4d": 14, "Sn 5s": 2, "the rest": 10}, "states_at_the_fermi_level_per_eV_per_atom_of_its_element": {"Y 4d": 0.61, "Ni 3d": 0.61, "Zn 3d": 0.012, "Sn 5s": 0.041, "Sn 5p": 0.4}}, "structure": {"cell": {"a": 4.219, "c": 24.669}, "sites": [["Y", "3a", 0, 0, 0], ["Ni", "6c", 0, 0, 0.135], ["Ni", "6c", 0, 0, 0.4036], ["Zn", "3b", 0, 0, 0.5], ["Sn", "6c", 0, 0, 0.2433]], "relaxed_in": "r²SCAN", "starting_structure": "a calculated one from the Alexandria database"}, "ground_state": {"method": "r²SCAN", "program": "our DFT code", "energy_above_hull_meV_per_atom": 91, "magnetic_order": "none"}, "notes_on_the_results": {"notes": ["Within 1.5 eV of the Fermi level the density of states, per eV and atom and averaged over about 0.1 eV, is highest (3.05) at −1.30 eV. It stays above half of that from −2.08 to −1.12 eV, which reaches beyond those 1.5 eV. Within 1.5 eV of the Fermi level it is lowest (0.26) at +1.45 eV."]}, "run_times": {"this_property": ["Our DFT code, r²SCAN single point with density of states (8 atoms, 10×10×10 k-mesh, 18×18×18 k-mesh for the density of states): 23 s on 16 vCPUs (AMD EPYC)."]}}